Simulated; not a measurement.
{"formula": "K3PdH5", "space_group": "P4/mbm", "property": "Bader charges", "method": {"name": "r²SCAN, with Bader's analysis of the density", "program": "our DFT code", "known_error": "In our tests on over 100 crystals, our DFT code's and VASP's mean charges of an element differed by 0.01 e in the median, and by about 0.3 e at most, in perchlorates, where our DFT code's match a calculation with all the electrons."}, "notes": ["Sites are numbered by element in the order of the structure's list, and are given only where an element's atoms differ by 0.05 e or more.", "A Bader charge is not an oxidation state: in a salt it's usually smaller, and in an alloy it also counts how the atoms share the space.", "Our own script averages the atoms' charges, and gives any maximum of the density on a bond between two like atoms of a non-metal or metalloid to those atoms.", "The remaining notes are on the crystal's structure and ground state.", "The gap in r²SCAN is typically 20 to 30% too narrow, by our tests."], "structure": {"cell": {"a": 7.347, "c": 5.788}, "sites": [["K", "2a", 0, 0, 0], ["K", "4h", 0.1833, 0.6833, 0.5], ["Pd", "2d", 0, 0.5, 0], ["H", "2b", 0, 0, 0.5], ["H", "8k", 0.3869, 0.8869, 0.1987]], "relaxed_in": "r²SCAN", "starting_structure": "a measured one, of the deuterated compound, from the Crystallography Open Database"}, "values": {"mean_charges_e": {"K": 0.8, "Pd": -0.07, "H": -0.47}, "charges_of_unlike_sites_e": {"H1": -0.77, "H2": -0.39}, "mean_basin_volumes_Å3": {"K": 22.1, "Pd": 27.4, "H": 12.5}}, "ground_state": {"method": "r²SCAN", "program": "our DFT code", "energy_above_hull_meV_per_atom": 0, "magnetic_order": "none"}, "run_times": {"this_property": ["Our DFT code, r²SCAN single point with Bader charges (18 atoms, 175 k-points): 16 s on 4 vCPUs (AMD EPYC)."]}}